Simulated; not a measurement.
{"formula": "Ni2AlSi", "space_group": "P2_1", "property": "electric field gradients and quadrupole couplings", "method": {"name": "r²SCAN", "program": "our DFT code", "known_error": "In our tests on 74 crystals, 83 quadrupole couplings of various elements lay typically 10% from the measured ones, and within 25% four times in five, though small ones can be far off."}, "notes": ["The gradients are for atoms at rest. Vzz is the tensor's principal value of largest size. A coupling is the size of eQVzz/h, for the isotope's tabulated quadrupole moment Q (Stone, IAEA, INDC(NDS)-0833, 2021). A site's number counts its element's sites in the structure's order."], "caution": "Some of these results are doubtful; see the notes after them.", "structure": {"cell": {"a": 4.476, "b": 4.536, "c": 4.517, "beta": 91.87}, "sites": [["Ni", "2a", 0.0953, 0, 0.159], ["Ni", "2a", 0.3871, 0.7897, 0.6408], ["Al", "2a", 0.406, 0.2914, 0.847], ["Si", "2a", 0.1012, 0.4876, 0.3396]], "relaxed_in": "r²SCAN", "starting_structure": "a calculated one from the Materials Project"}, "values": {"sites": {"Ni1": {"Vzz_1e21_V_per_m2": -1.74, "asymmetry": 0.83, "isotope": "61Ni", "quadrupole_coupling_size_MHz": 6.81, "highest_NQR_line_MHz": 3.78}, "Ni2": {"Vzz_1e21_V_per_m2": -1.49, "asymmetry": 0.84, "isotope": "61Ni", "quadrupole_coupling_size_MHz": 5.84, "highest_NQR_line_MHz": 3.24}, "Al": {"Vzz_1e21_V_per_m2": -1.46, "asymmetry": 0.07, "Vzz_axis": "towards a neighbouring Ni", "isotope": "27Al", "quadrupole_coupling_size_MHz": 5.17, "highest_NQR_line_MHz": 1.55}, "Si": {"Vzz_1e21_V_per_m2": -2.5, "asymmetry": 0.13}}}, "ground_state": {"method": "r²SCAN", "program": "our DFT code", "energy_above_hull_meV_per_atom": 12, "magnetic_order": "none"}, "notes_on_the_results": {"notes": ["Among the atoms of Al, Vzz lies along 2 different directions.", "By Löwdin's projections, Al's p orbital along the axis of Vzz holds 0.89 electrons, and the two across it 0.79 each on average. These counts move charge from anions to cations, so they compare only between sites with like neighbours, and to about 0.03 electron. In our tests an imbalance of under 0.2 electron followed the gradient poorly.", "The gradient at Ni1 and Ni2 is less sure than the known error says. In our repeats of gradients over 0.3 × 10²¹ V/m² that passed our other checks, our DFT code's and VASP's sizes differed by over a quarter at 17 of 48 sites of Ni and 12 of 44 of Ir, against 4% of all others.", "At Ni1, Ni2 and Si, a coarser mesh of k-points may change the gradient by up to a quarter, or by 0.04 × 10²¹ V/m² where it is small.", "Where the asymmetry is near 1, Vzz's sign and axis say little.", "The remaining notes are on the crystal's structure and ground state.", "The crystal lies 12 meV per atom above another structure of this formula, one from Alexandria in space group P6_3/mmc."]}, "run_times": {"this_property": ["Our DFT code, r²SCAN single point with electric field gradients, 2 runs (8 atoms): 18 s (1,960 k-points) and 60 s (4,212 k-points) on 16 vCPUs (AMD EPYC).", "Our DFT code, r²SCAN single point (8 atoms, 972 k-points): 24 s on 16 vCPUs (AMD EPYC).", "Together these used 27 vCPU-minutes."]}}